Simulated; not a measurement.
{"formula": "Sr3LaY2Te6", "space_group": "C2/m", "property": "orbital make-up of the electronic states", "method": {"name": "r²SCAN+rVV10, with Löwdin's projections of the states", "program": "our DFT code", "known_error": "In our tests on 61 crystals, our DFT code and VASP agreed within 0.05 eV on a centre and 1 point on a share nine times in ten, but another choice of orbitals often changes a share by 10 to 60% of itself, and typically moves a centre by 0.1 eV, or by 0.3 for an early metal's d and 0.7 for a metal's p."}, "notes": ["Our DFT code projects the states on free atoms' orbitals, made orthogonal by Löwdin's method, and our own script averages over energy, so counts and shares are approximate.", "A shell's centre is the mean energy of the middle 80% of its filled states, over all its element's atoms, and its marks are the means around their 10% and 90% points. Its count includes its share of the bonds, so a formally empty shell has one too.", "Energies are from the Fermi level, and states are counted down to −12 eV, or −17 for La 5d, Y 4d, Te 5s and Te 5p. A shell may have gaps between its marks, so its centre is a mean and needn't be a level. Weight in a distant band can pull a mark far out, and the centre too.", "Densities of states are of both spins, and are converged to about 5%, except beside narrow peaks and in dips. Those at the Fermi level are averaged over about 0.1 eV, so beside a steep edge they take in its tail.", "The rest of the states lies in shells that aren't named, such as most elements' outer s, or in no orbital, as between the atoms. Most metals' empty p shells aren't projected on, so their neighbours' counts and shares take in part of that weight.", "The empty d shell of Sr is projected on for the shares, and not for the counts.", "The d shells of Sr, La and Y are wide enough to take in part of the neighbours' states, so their weight in the filled states and at the Fermi level can be too high.", "The f shell of La is empty in the free atom, so its count is mixed in from other states, and its weight in the filled states and at the Fermi level depends much on the projection.", "These states are calculated without spin–orbit coupling, which would split Te 5p."], "values": {"filled_shells": {"La 5d": {"electrons_per_atom": 2.3, "centre_eV": null, "lower_mark_eV": null, "upper_mark_eV": -0.2}, "La 4f": {"electrons_per_atom": 0.2, "centre_eV": -2.55, "lower_mark_eV": -4.3, "upper_mark_eV": -0.1}, "Y 4d": {"electrons_per_atom": 2.1, "centre_eV": null, "lower_mark_eV": null, "upper_mark_eV": -0.2}, "Te 5s": {"electrons_per_atom": 1.7, "centre_eV": -12.43, "lower_mark_eV": -12.7, "upper_mark_eV": -12.3}, "Te 5p": {"electrons_per_atom": 4.9, "centre_eV": -4.07, "lower_mark_eV": -5.1, "upper_mark_eV": -3.2}}, "states_at_the_fermi_level_per_eV_per_atom": 0.45, "mean_states_per_eV_per_atom_in_ranges_from_the_fermi_level": {"−1.5 to 0 eV": 0.17, "−0.3 to 0 eV": 0.4, "0 to 0.3 eV": 0.51, "0 to 1.5 eV": 1.21}, "shares_at_the_fermi_level_percent": {"Y 4d": 41, "La 5d": 22, "Sr 4d": 20, "Te 5p": 7, "La 4f": 3, "the rest": 6}, "states_at_the_fermi_level_per_eV_per_atom_of_its_element": {"Sr 4d": 0.36, "La 5d": 1.18, "La 4f": 0.18, "Y 4d": 1.13, "Te 5s": 0.004, "Te 5p": 0.065}}, "structure": {"cell": {"a": 7.811, "b": 13.535, "c": 7.974, "beta": 109.08}, "sites": [["Sr", "2a", 0, 0, 0], ["Sr", "4g", 0, 0.3374, 0], ["La", "2d", 0, 0.5, 0.5], ["Y", "4h", 0, 0.1678, 0.5], ["Te", "4i", 0.2342, 0, 0.7345], ["Te", "8j", 0.2487, 0.1717, 0.262]], "relaxed_in": "r²SCAN+rVV10", "starting_structure": "a calculated one from the Alexandria database"}, "ground_state": {"method": "r²SCAN+rVV10", "program": "our DFT code", "energy_above_hull_meV_per_atom": 44, "magnetic_order": "none"}, "notes_on_the_results": {"notes": ["Part of La 5d lies far down, among the s bands, which pull its lower mark down to −9.1 eV, and can pull its centre too, which comes out at −3.24 eV, so neither is given as a value.", "Part of Y 4d lies far down, among the s bands, which pull its lower mark down to −9.0 eV, and can pull its centre too, which comes out at −3.28 eV, so neither is given as a value.", "Within 1.5 eV of the Fermi level the density of states, per eV and atom and averaged over about 0.1 eV, is highest (2.74) at +1.20 eV. Unaveraged, it is under 0.002, as in a gap or a very light band, from about −2.47 to −1.12 eV."]}, "run_times": {"this_property": ["Our DFT code, r²SCAN+rVV10 single point with density of states, 2 runs (12 atoms, 180 k-points, 900-point k-mesh for the density of states): 89 s to 2.1 min each on 16 vCPUs.", "Of these, the runs added for the analysis of the shells (methods run: r²SCAN+rVV10) used 24 vCPU-minutes.", "Of these, the runs added for the analysis of the Fermi level (methods run: r²SCAN+rVV10) used 34 vCPU-minutes.", "A calculation may also rest on runs that weren't added for it."]}}